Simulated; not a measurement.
{"formula": "TlBe2F5", "space_group": "C2/c", "property": "relaxed structure and formation energy", "method": {"name": "r²SCAN", "program": "our DFT code", "known_error": "On oxides and halides in our tests, it missed measured formation enthalpies by 0.07 eV per atom and volumes by 1% on average. Its competing phases and elements may have used any of our builds. Put on one zero, their energies agreed within 0.13 meV per atom in nine of ten, but about one magnetic run in fifty ended in another state."}, "notes": ["The values with spin–orbit coupling rest on a further run, with no atom moved. All the others leave it out. In our tests on six compounds, our DFT code and VASP differed by 0.01 eV per atom on average in the coupling's effect on the formation energy.", "The hull is built from a list of measured and predicted phases of these elements, in the same method. Most of those were relaxed by a learned potential and then loosely by DFT, which in a few left the potential's cell as it was.", "Without spin–orbit coupling, which lowers free atoms of Tl, Pb, Bi and Po, the cohesive energy is too high.", "A label such as F1 counts that element's sites, in the structure's order.", "The formation energy is relative to hcp Tl, hcp Be and F₂ molecules.", "The relaxed crystal is itself among the listed phases, one from the Materials Project.", "Without spin–orbit coupling, the gap in r²SCAN of a halide of Tl or Pb is typically about 10% too narrow.", "With spin–orbit coupling a gap in r²SCAN is usually too narrow, so it needn't be nearer the real one than the gap without."], "values": {"formation_energy_eV_per_atom": -3.13, "energy_above_hull_meV_per_atom": 3, "cohesive_energy_eV_per_atom": 4.89, "band_gap_eV": 5.14, "gap_is_direct": false, "least_direct_gap_eV": 6.03, "density_g_per_cm3": 4.61, "volume_Å3_per_atom": 14.28, "magnetic_order": "none", "formation_energy_with_spin_orbit_eV_per_atom": -3.105, "band_gap_with_spin_orbit_eV": 4.93, "least_direct_gap_with_spin_orbit_eV": 5.61, "dimensions_of_bonding": 3, "is_polar": false, "nearest_neighbours_Å": {"Be–F": 1.5, "Tl–F": 2.84}, "neighbours": {"Tl": "8 F (6 at 2.84 to 2.88 and 2 at 3.36 Å) [4 more F at 3.60 to 3.63 Å]", "Be": "4 F (1 at 1.50, 1 at 1.56 and 2 at 1.57 Å) [BeF₄ tetrahedron]", "F1": "2 Be at 1.56 Å (141° apart)", "F2": "1 Be at 1.50 Å and 3 Tl (1 at 2.84, 1 at 2.86 and 1 at 2.88 Å)", "F3": "2 Be at 1.57 Å (135° apart) and 1 Tl at 3.36 Å"}, "shortest_distances_of_other_pairs_Å": {"Be–Be": 2.89, "Tl–Be": 3.58}, "lowest_mixture_of_other_formulas": [{"formula": "TlBeF3", "space_group": "Pnma", "share_of_atoms": 0.625, "formation_energy_eV_per_atom": -2.912, "structure_is_from": "Alexandria"}, {"formula": "BeF2", "space_group": "P3_121", "share_of_atoms": 0.375, "formation_energy_eV_per_atom": -3.503, "structure_is_from": "the Materials Project"}], "energy_above_that_mixture_meV_per_atom": 3}, "measured": ["Measured on Be2TlF5 (P2/c): volume 14.79 Å³/atom (diffraction)."], "structure": {"cell": {"a": 8.053, "b": 4.634, "c": 12.253, "beta": 91.19}, "sites": [["Tl", "4a", 0, 0, 0], ["Be", "8f", 0.1675, 0.4791, 0.2034], ["F", "4e", 0, 0.5907, 0.25], ["F", "8f", 0.1701, 0.4948, 0.5815], ["F", "8f", 0.1892, 0.1564, 0.2398]], "relaxed_in": "r²SCAN", "before_relaxation": {"source": "a calculated one from the Materials Project", "space_group": "P2/c", "cell": {"a": 8.182, "b": 4.708, "c": 12.83, "beta": 90.87}, "sites": [["Tl", "2a", 0, 0, 0], ["Tl", "2b", 0.5, 0.5, 0], ["Be", "4g", 0.1673, 0.4757, 0.2022], ["Be", "4g", 0.3306, 0.0255, 0.7926], ["F", "2e", 0, 0.5749, 0.25], ["F", "2f", 0.5, 0.079, 0.25], ["F", "4g", 0.1697, 0.4903, 0.5846], ["F", "4g", 0.1939, 0.1537, 0.2338], ["F", "4g", 0.3073, 0.3458, 0.7576], ["F", "4g", 0.3233, 0.0024, 0.4102]]}}, "notes_on_the_results": {"notes": ["DFT reaches this structure both by itself and after a learned potential has taken the relaxation's first steps. No distortion of lower symmetry was looked for, except any that an order of spins or orbitals brings, so the crystal may be unstable against one.", "The crystal's relaxation began in space group P2/c with 32 atoms in the primitive cell, and ended within 0.03 Å of the higher symmetry of space group C2/c.", "Through its 8 F, Tl shares edges with 6 Tl and 2 Be, and corners with 6 Be. Through its 4 F, Be shares an edge with 1 Tl, and corners with 3 Tl and 3 Be (Be–F–Be 135 to 141°).", "No other structure of this formula was found to lie lower.", "No moments survive from a start with parallel spins.", "The band gap is indirect, from a point near k = (1, 0.33, 0) to Γ. The least direct gap lies at the zone-boundary point k = (0.5, 0.5, 0). Here k is in the reciprocal axes of the conventional cell."]}, "run_times": {"relaxation_and_ground_state": ["The learned potential PET-MAD, first guess at the structure, which DFT may not use (32 atoms): 13 s on 4 vCPUs (Intel Xeon).", "Our DFT code, r²SCAN single point, 2 runs (32 atoms, 24 k-points, spin-polarised): 9 to 11 s each on 16 vCPUs (AMD EPYC).", "Our DFT code, r²SCAN single point, 2 runs (16 atoms): 9 s (30 k-points) and 17 s (50 k-points, spin-polarised) on 4 vCPUs (AMD EPYC).", "Our DFT code, r²SCAN relaxation, 6 runs: from 7 s (16 atoms, 50 k-points, 2 steps) to 17 s (32 atoms, 96 k-points, 2 steps) on 16 vCPUs (AMD EPYC), summing to 63 s.", "Our DFT code, r²SCAN single point with band energies (16 atoms, 50 k-points, bands at 101 k-points): 10 s on 16 vCPUs (AMD EPYC).", "Our DFT code, r²SCAN single point with band energies (16 atoms, 50 k-points, bands at 40 k-points): 14 s on 4 vCPUs (AMD EPYC).", "Our DFT code, r²SCAN+SOC single point with band energies, 2 runs (16 atoms, 30 k-points): 10 s (bands at 12 k-points) and 22 s (with a search for the band edges over many further k-points) on 16 vCPUs (AMD EPYC).", "Together these used 37 vCPU-minutes."]}}